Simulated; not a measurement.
{"formula": "C2H6BaN4O5", "space_group": "P2_1/c", "property": "electric field gradients and quadrupole couplings", "method": {"name": "r²SCAN+rVV10", "program": "dft", "known_error": "In our tests on 74 crystals, 83 quadrupole couplings of various elements lay typically 10% from the measured ones, and within 25% four times in five, though small ones can be far off."}, "notes": ["The gradients are for atoms at rest. Vzz is the tensor's principal value of largest size. A coupling is the size of eQVzz/h, for the isotope's tabulated quadrupole moment Q (Stone, IAEA, INDC(NDS)-0833, 2021). A site's number counts its element's sites in the structure's order.", "Our tests had no ²H, and no ¹⁴N in a molecule. Where water or a CH₃, NH₃ or NH₄ group turns, a measured coupling is an average, and can be far smaller.", "The remaining notes are on the crystal's structure and ground state.", "The gap in r²SCAN+rVV10 is typically 20 to 30% too narrow, by our tests."], "caution": "Some of these results are doubtful; see the notes after them.", "values": {"sites": {"Ba": {"Vzz_1e21_V_per_m2": -3.99, "asymmetry": 0.96, "isotope": "137Ba", "quadrupole_coupling_size_MHz": 22.8, "highest_NQR_line_MHz": 13.0}, "C1": {"Vzz_1e21_V_per_m2": 3.64, "asymmetry": 0.16}, "C2": {"Vzz_1e21_V_per_m2": -1.43, "asymmetry": 0.73}, "O1": {"Vzz_1e21_V_per_m2": -12.8, "asymmetry": 0.43, "isotope": "17O", "quadrupole_coupling_size_MHz": 7.91, "highest_NQR_line_MHz": 2.29}, "O2": {"Vzz_1e21_V_per_m2": -12.8, "asymmetry": 0.56, "isotope": "17O", "quadrupole_coupling_size_MHz": 7.95, "highest_NQR_line_MHz": 2.26}, "O3": {"Vzz_1e21_V_per_m2": -11.5, "asymmetry": 0.87, "isotope": "17O", "quadrupole_coupling_size_MHz": 7.11, "highest_NQR_line_MHz": 1.92}, "O4": {"Vzz_1e21_V_per_m2": -12.6, "asymmetry": 0.88, "isotope": "17O", "quadrupole_coupling_size_MHz": 7.8, "highest_NQR_line_MHz": 2.1}, "O5": {"Vzz_1e21_V_per_m2": -12.8, "asymmetry": 0.86, "isotope": "17O", "quadrupole_coupling_size_MHz": 7.94, "highest_NQR_line_MHz": 2.15}, "N1": {"Vzz_1e21_V_per_m2": -8.06, "asymmetry": 0.39, "Vzz_axis": "at 64° to its shortest bond (to N)", "isotope": "14N", "quadrupole_coupling_size_MHz": 3.98, "highest_NQR_line_MHz": 3.37}, "N2": {"Vzz_1e21_V_per_m2": -8.71, "asymmetry": 0.29, "Vzz_axis": "at 40° to its shortest bond (to C)", "isotope": "14N", "quadrupole_coupling_size_MHz": 4.31, "highest_NQR_line_MHz": 3.54}, "N3": {"Vzz_1e21_V_per_m2": -8.24, "asymmetry": 0.59, "Vzz_axis": "at 53° to its shortest bond (to N)", "isotope": "14N", "quadrupole_coupling_size_MHz": 4.07, "highest_NQR_line_MHz": 3.65}, "N4": {"Vzz_1e21_V_per_m2": -8.57, "asymmetry": 0.56, "Vzz_axis": "at 54° to its shortest bond (to N)", "isotope": "14N", "quadrupole_coupling_size_MHz": 4.24, "highest_NQR_line_MHz": 3.77}, "H1": {"Vzz_1e21_V_per_m2": 2.94, "asymmetry": 0.13, "isotope": "2H", "quadrupole_coupling_size_MHz": 0.203, "highest_NQR_line_MHz": 0.159}, "H2": {"Vzz_1e21_V_per_m2": 3.27, "asymmetry": 0.11, "isotope": "2H", "quadrupole_coupling_size_MHz": 0.226, "highest_NQR_line_MHz": 0.176}, "H3": {"Vzz_1e21_V_per_m2": 3.12, "asymmetry": 0.13, "isotope": "2H", "quadrupole_coupling_size_MHz": 0.215, "highest_NQR_line_MHz": 0.168}, "H4": {"Vzz_1e21_V_per_m2": 2.92, "asymmetry": 0.13, "isotope": "2H", "quadrupole_coupling_size_MHz": 0.202, "highest_NQR_line_MHz": 0.158}, "H5": {"Vzz_1e21_V_per_m2": 3.98, "asymmetry": 0.09, "isotope": "2H", "quadrupole_coupling_size_MHz": 0.275, "highest_NQR_line_MHz": 0.213}, "H6": {"Vzz_1e21_V_per_m2": 3.7, "asymmetry": 0.12, "isotope": "2H", "quadrupole_coupling_size_MHz": 0.256, "highest_NQR_line_MHz": 0.199}}}, "structure": {"cell": {"a": 6.457, "b": 11.475, "c": 10.033, "beta": 90.98}, "sites": [["Ba", "4e", 0.0888, 0.1905, 0.0801], ["C", "4e", 0.1283, 0.5995, 0.6932], ["C", "4e", 0.1871, 0.9567, 0.3214], ["O", "4e", 0.0322, 0.6944, 0.6966], ["O", "4e", 0.1769, 0.5475, 0.5866], ["O", "4e", 0.251, 0.5787, 0.2932], ["O", "4e", 0.4084, 0.1204, 0.9079], ["O", "4e", 0.4747, 0.2465, 0.6837], ["N", "4e", 0.1995, 0.5994, 0.9384], ["N", "4e", 0.2227, 0.0705, 0.3357], ["N", "4e", 0.244, 0.5163, 0.0268], ["N", "4e", 0.2561, 0.0853, 0.466], ["H", "4e", 0.2479, 0.557, 0.1974], ["H", "4e", 0.3043, 0.5086, 0.3388], ["H", "4e", 0.4288, 0.1709, 0.8295], ["H", "4e", 0.4306, 0.6862, 0.3017], ["H", "4e", 0.4564, 0.6987, 0.8819], ["H", "4e", 0.4522, 0.5936, 0.5689]], "relaxed_in": "r²SCAN+rVV10", "starting_structure": "a measured one from the Crystallography Open Database"}, "ground_state": {"method": "r²SCAN+rVV10", "program": "dft", "energy_above_hull_meV_per_atom": 157, "magnetic_order": "none"}, "notes_on_the_results": {"notes": ["By Löwdin's projections, N2's p orbital along the axis of Vzz holds 1.52 electrons, and the two across it 1.12 each on average; N3's p orbital along the axis of Vzz holds 1.45 electrons, and the two across it 1.08 each on average; N4's p orbital along the axis of Vzz holds 1.46 electrons, and the two across it 1.08 each on average. These counts move charge from anions to cations, so they compare only between sites with like neighbours, and to about 0.03 electron. In our tests such counts followed large changes of a gradient, but not always those of about 10%.", "Where the asymmetry is near 1, Vzz's sign and axis say little."]}, "run_times": {"this_property": ["r²SCAN+rVV10 single point with electric field gradients (72 atoms, 60 k-points): 30 s on 16 vCPUs (AMD EPYC).", "r²SCAN+rVV10 single point (72 atoms, 60 k-points): 54 s on 16 vCPUs (AMD EPYC).", "Together these used 22 vCPU-minutes."]}}